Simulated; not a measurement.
{"formula": "AlAs", "space_group": "F-43m", "property": "the elastic constants, and the bulk, shear and Young's moduli", "method": {"name": "small strains, starting from the crystal as relaxed in PBE", "program": "our DFT code", "run_in": "PBE", "as_run": ["Our DFT code strained the relaxed crystal, in PBE."], "in_general": "The cell is strained slightly along each independent direction, its atoms are relaxed, and the elastic constants are read from the stresses, in the ground state's own method and magnetic order. The moduli are Hill's means for a dense polycrystal at 0 K. They say how a perfect crystal gives at first, and nothing of when it yields or breaks. Our DFT code, VASP or ABINIT gives the forces and stresses, and our own scripts fit the constants to them. Outside our DFT code they also relax the atoms, and they correct VASP's stress for its cutoff."}, "notes": ["Our DFT code strained the relaxed crystal, in PBE."], "structure": {"cell": {"a": 5.728}, "sites": [["Al", "4a", 0, 0, 0], ["As", "4c", 0.25, 0.25, 0.25]], "relaxed_in": "PBE", "starting_structure": "a measured one from the Crystallography Open Database"}, "values": {"bulk_modulus_in_GPa": 67, "shear_modulus_in_GPa": 40, "Young's_modulus_in_GPa": 100}, "notes_on_the_results": {"notes": ["Elastic constants in GPa (atoms relaxed under strains of about 1%): C₁₁ = 104, C₁₂ = 48.9, C₄₄ = 51.3.", "A polycrystal, by Hill's mean: bulk modulus 67.3 GPa, shear modulus 40.0 GPa, Young's modulus 100 GPa, Poisson's ratio 0.25."]}, "run_times": {"this_calculation": ["Our DFT code, PBE relaxation in a fixed cell for the elastic constants, 2 runs (2 atoms, 7×7×7 k-mesh, 3 steps): 3 to 5 s each on 4 vCPUs (Intel Xeon)."]}}